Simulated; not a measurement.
{"formula": "CsTl2MnBr5", "space_group": "I4/mcm", "property": "magnetic ordering temperature, exchange couplings and magnons", "method": {"name": "r²SCAN+U+rVV10 (U = 1.7 eV on Mn) fit to collinear orders' energies, with a classical Monte Carlo", "program": "The DFT code and UppASD 6.0.2", "known_error": "On oxides and fluorides with a U it was mostly too low, and came within a quarter of the measured ordering temperature for 7 of 9 in our first test but only 1 of 11 in a second, where it gave 0.1 to 2 times the measured one, and it was far too high for a ferromagnetic iodide."}, "notes": ["The couplings are from the energies of collinear orders, with the relaxed crystal held. 10 runs were made, in cells of up to 36 atoms. The k-meshes have 8 to 16 points.", "The magnons are from linear spin-wave theory without anisotropy.", "The Curie–Weiss temperature is much rougher than an ordering temperature, and can have the wrong sign where couplings compete.", "A coupling's neighbours are the number of such pairs that an atom of its first site has, on average.", "With the same couplings, quantum spins S would have mean-field and Curie–Weiss temperatures (S + 1)/S times as large as these classical ones.", "With a U the couplings and magnons may still be too strong. Classical spins order too low, which can hide that in the temperature.", "The values leave out spin–orbit coupling.", "The remaining notes are on the crystal's structure and ground state.", "In our tests on five chlorides and bromides, the gap in r²SCAN with a U was up to 1.5 eV too narrow.", "With spin–orbit coupling a gap in r²SCAN+U+rVV10 is usually too narrow, so it needn't be nearer the real one than the gap without.", "r²SCAN+U+rVV10 can choose the wrong magnetic order, or give one to a crystal that really has none."], "caution": "Some of these results are doubtful; see the notes after them.", "structure": {"cell": {"a": 8.842, "c": 15.357}, "sites": [["Cs", "4a", 0, 0, 0.25], ["Tl", "8h", 0.1552, 0.6552, 0], ["Mn", "4b", 0, 0.5, 0.25], ["Br", "4c", 0, 0, 0], ["Br", "16l", 0.1548, 0.6548, 0.353]], "relaxed_in": "r²SCAN+U+rVV10 (U = 1.7 eV on Mn)", "starting_structure": "a calculated one from the Alexandria database"}, "values": {"neel_temperature_K": 3.2, "mean_field_temperature_K": 4.5, "curie_weiss_temperature_K": -4.5, "model_keeps_the_order": true, "magnon_bandwidth_meV": 0.46, "fastest_magnon_speed_km_per_s": 0.33, "slowest_magnon_speed_km_per_s": 0.25, "mean_spins_with_what_they_induce_μB": {"Mn": 5.0}, "chief_couplings": [{"pair": "Mn–Mn", "distance_Å": 6.25, "neighbours": 4, "spins": "opposed", "J_meV": -0.18}, {"pair": "Mn–Mn", "distance_Å": 7.68, "neighbours": 2, "spins": "opposed", "J_meV": -0.21}]}, "ground_state": {"method": "r²SCAN+U+rVV10", "program": "dft", "energy_above_hull_meV_per_atom": 23, "magnetic_order": "antiferromagnetic"}, "notes_on_the_results": {"notes": ["They are fitted to E = −Σ J e·e over pairs of unit vectors, so a positive J favours parallel spins. There are 3 couplings, out to 8.8 Å, which take in those of longer bonds. Of the couplings, 1 is too small to tell from none, and taken as none. The fit misses the energies by 0.06 meV per spin, where those energies span 1.2 meV per spin. So large a misfit could hide weak couplings that matter, so the results are rough.", "All of one atom's couplings add up to: Mn +1.16 meV. In such a sum each counts as positive where it favours this order. In the model, parallel spins lie 1.2 meV per spin above this order, with the structure held.", "In the model this order is stable against every small turn, so no spiral, canting or other order lies lower."]}, "run_times": {"this_property": ["r²SCAN+U+rVV10 single point, 2 runs (18 atoms, 16 k-points, spin-polarised): 33 to 34 s each on 4 vCPUs (Intel Xeon).", "r²SCAN+U+rVV10 single point, 8 runs (36 atoms, spin-polarised): from 10 s to 20 s (both of those: 8 k-points) on 16 vCPUs, summing to 2.2 min.", "UppASD, classical Heisenberg Monte Carlo temperature scan with the model's ground state and spin waves (2 spins and 6 couplings per cell, supercells of some thousands of spins): 15 s on 16 vCPUs (Intel Xeon).", "Together these used 43 vCPU-minutes."]}}